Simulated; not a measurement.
{"material": "a (001) superlattice of rutile TiO₂ and SnO₂, with 3 and 3 planes of cations in turn, stress-free", "wanted": "its energy against competing phases", "series": ["a (001) superlattice of rutile TiO₂ and SnO₂, stress-free: the number of planes of each changes", "a (001) superlattice of rutile TiO₂ and another oxide, with 3 and 3 planes of cations in turn, stress-free: that oxide changes", "a (hkl) superlattice of rutile TiO₂ and SnO₂, with 3 and 3 planes of cations in turn, stress-free: the layers' plane changes"], "method": "Plane-wave PAW DFT in VASP 6.6.1 (a patched build, r10), at 0 K and without spin, in a neutral periodic cell, Ti₆Sn₆O₂₄. It has a cutoff of 600 eV, mostly the GW potentials, a correction for Pulay stress, and 8 k-points, moved a quarter of a step off Γ. The learned potential PET-MAD searched for distortions from 34 shaken starts, and PBEsol relaxed its lowest minimum. Each functional relaxed the atoms and the lattice itself, and went on downhill wherever a vibration at Γ was unstable, alone or with a strain, whose stiffness was taken from the learned potential. So only distortions with this cell's period were tried. Each other phase has its own search and relaxations, in a cell and on a k-mesh of its own. HSE06's energies are for the r²SCAN+rVV10 structures, as PBEsol's on a fine k-mesh plus the hybrid's change from it on a coarse one.", "definitions": "A formula unit is that of the undoped host, TiO₂, with its share of any added or missing atoms. Energies have no zero-point or thermal part, and no surfaces. A cell's framework is the bonds of the cations on Ti's sites, up to 1.3 times each one's mean length. The cell counts as its phase while it keeps most of the ideal framework's bonds, gains few others, and keeps roughly its shape, so it may be tilted, distorted, or rebuilt around a dopant. Coordinations are Hoppe's effective ones. Other compounds of these elements, which weren't tried, may lie lower.", "known_errors": ["Against measurements, where the first method is judged by marks that were set beforehand.", "The enthalpy from undoped rutile to anatase, brookite and α-PbO₂-type TiO₂, in r²SCAN+rVV10, PBEsol, the LDA and HSE06: 3 changes are off by 169%, 287%, 240% and 305% of their mean size (mark 50%); the sign is right in 0, 0, 0 and 0 of 3 (mark 100%). That misses.", "No superlattice has a check against measurements.", "No energy of splitting has a check against measurements.", "In four cases, finer k-meshes moved these energies by up to 1.5 meV per formula unit (6% of that difference), and HSE06's by up to 4 meV (1% of that one).", "The learned potential slightly favours polar forms. Of the first 135 cells that were searched again from another seed, two ended lower, by 1 and 4 meV per formula unit. "], "a_formula_unit_could_split_into": {"rutile TiO₂": 0.5, "rutile SnO₂": 0.5}, "its energy over the compounds into which it could split, in meV per formula unit": {"r²SCAN+rVV10": 77.7, "PBEsol": 80.6, "LDA": 87.2, "HSE06": 79.6, "methods_agree_on_the_sign": "yes"}, "each_phase_in_r²SCAN+rVV10": {"rutile": {"space_group": "Amm2", "a_b_c_A": [4.665, 4.665, 3.09], "volume_per_formula_unit_A3": 33.62, "mean_bond_A_and_coordination": {"Ti": [1.96, 5.8], "Sn": [2.053, 6.0]}, "framework's_bonds": {"ideal": 72, "lost": 0, "new": 0}, "largest_shift_from_an_ideal_site_A": 0.12, "HSE06_gap_eV": 3.64}, "rutile TiO₂": {"space_group": "P4_2/mnm", "a_b_c_A": [4.584, 4.584, 2.951], "volume_per_formula_unit_A3": 31.0, "mean_bond_A_and_coordination": {"Ti": [1.954, 6.0]}, "framework's_bonds": {"ideal": 48, "lost": 0, "new": 0}, "largest_shift_from_an_ideal_site_A": 0.0, "HSE06_gap_eV": 3.4}, "rutile SnO₂": {"space_group": "P4_2/mnm", "a_b_c_A": [4.747, 4.747, 3.201], "volume_per_formula_unit_A3": 36.07, "mean_bond_A_and_coordination": {"Sn": [2.061, 6.0]}, "framework's_bonds": {"ideal": 48, "lost": 0, "new": 0}, "largest_shift_from_an_ideal_site_A": 0.01, "HSE06_gap_eV": 2.91}}, "run_times": ["a search with the learned potential PET-MAD, 3 runs (24 to 36 atoms): 56 to 131 s each on 16 vCPUs (AMD EPYC).", "PBEsol relaxation in VASP, 2 runs (36 atoms): 291 to 391 s each on 32 vCPUs (AMD EPYC).", "PBEsol forces on displaced atoms in VASP, 2 runs (36 atoms): 1,418 to 3,315 s each on 32 vCPUs (AMD EPYC, Intel Xeon).", "r²SCAN+rVV10 relaxation in VASP (36 atoms): 1,330 s on 32 vCPUs (AMD EPYC).", "PBEsol permittivity and Born charges by perturbation theory in VASP, 2 runs (36 atoms): 1,470 to 1,569 s each on 32 vCPUs (AMD EPYC).", "r²SCAN+rVV10 forces on displaced atoms in VASP, 3 runs (36 atoms): 998 to 1,300 s each on 32 vCPUs (AMD EPYC, Intel Xeon).", "r²SCAN+rVV10 relaxation under constant forces in VASP (36 atoms): 977 s on 32 vCPUs (AMD EPYC).", "r²SCAN+rVV10 levels on a fine mesh in VASP (36 atoms): 641 s on 32 vCPUs (AMD EPYC).", "PBEsol relaxation under constant forces in VASP (36 atoms): 154 s on 32 vCPUs (Intel Xeon).", "PBEsol levels on a fine mesh in VASP, 2 runs (36 atoms): 292 to 539 s each on 32 vCPUs (AMD EPYC, Intel Xeon).", "LDA relaxation in VASP (36 atoms): 374 s on 32 vCPUs (AMD EPYC).", "LDA forces on displaced atoms in VASP, 2 runs (36 atoms): 405 to 971 s each on 32 vCPUs (AMD EPYC).", "LDA permittivity and Born charges by perturbation theory in VASP (36 atoms): 1,803 s on 32 vCPUs (Intel Xeon).", "LDA relaxation under constant forces in VASP (36 atoms): 361 s on 32 vCPUs (AMD EPYC).", "LDA levels on a fine mesh in VASP (36 atoms): 401 s on 32 vCPUs (AMD EPYC).", "HSE06 single point in VASP, 3 runs (24 to 36 atoms): 648 to 2,311 s each on 32 vCPUs (AMD EPYC, Intel Xeon).", "dielectric-dependent hybrid single point in VASP (36 atoms): 1,653 s on 32 vCPUs (Intel Xeon).", "PBEsol relaxation in VASP, 6 runs (24 atoms): 154 to 585 s each on 16 vCPUs (AMD EPYC, Intel Xeon).", "PBEsol forces on displaced atoms in VASP, 9 runs (24 atoms): 512 to 931 s each on 16 vCPUs (AMD EPYC, Intel Xeon).", "r²SCAN+rVV10 relaxation in VASP, 3 runs (24 atoms): 811 to 1,492 s each on 16 vCPUs (AMD EPYC).", "PBEsol permittivity and Born charges by perturbation theory in VASP, 2 runs (24 atoms): 1,226 to 1,533 s each on 16 vCPUs (AMD EPYC).", "r²SCAN+rVV10 forces on displaced atoms in VASP, 4 runs (24 atoms): 730 to 854 s each on 16 vCPUs (Intel Xeon).", "LDA relaxation in VASP, 2 runs (24 atoms): 320 to 877 s each on 16 vCPUs (AMD EPYC).", "LDA forces on displaced atoms in VASP, 2 runs (24 atoms): 286 to 532 s each on 16 vCPUs (AMD EPYC, Intel Xeon).", "PBEsol levels on a fine mesh in VASP, 2 runs (24 atoms): 229 to 295 s each on 16 vCPUs (AMD EPYC, Intel Xeon)."]}